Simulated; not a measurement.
{"what": "Modifying a surface, as before an etch: added N, on bare Cu(110)", "coverage": "1 N atom in the cell, which is 1.4 per nm², or 1/8 for each (1×1) cell of the unreconstructed face", "series": "The coverage changes, through 1, 2, 4, 6, 8 and 12 in the cell.", "method": "Plane-wave PAW DFT in our DFT code, with a smooth cutoff centred on 570 eV, a Γ-centred 3×5 mesh, a dipole correction, and Gaussian smearing of 0.2 eV, extrapolated to zero. Slabs and gases were relaxed in r²SCAN+rVV10. RPBE and rev-vdW-DF2 are single points on the r²SCAN+rVV10 structures and lattice, and of those only rev-vdW-DF2 has dispersion. The cell keeps the untreated lattice, so a modified layer can be strained. Energies have no zero-point, thermal or spin–orbit terms, and none is a barrier. Each slab's energy had a search for lower electronic states, spin-polarised ones included. Each gas is the lowest of a few shapes, in each functional's own lowest spin, which needn't be the measured ground state.", "starting_surface": "Cu₆₄, over 71.7 Å². The slab was cut from the bulk crystal, with 8 atomic layers. The lowest 3 are held at the bulk's places.", "search": "Basin hopping with short anneals, on the learned potentials PET-MAD-XS and PET-MAD-S (1.6), which have no spin, tried 4,639 structures, with the added atoms on the surface, in its bonds and beneath it. The lowest structures with other added elements were also tried here, first on a learned potential. The surface's own atoms could move, but none was added or lost. A structure didn't count if a molecule had come off, if two like added atoms had bonded, if one lay among the held atoms, or if it stood over 6 Å above the starting top. DFT calculated 3 of them and relaxed 2, with PET-MAD-S choosing the optimiser's steps. DFT ranked them without spin, apart from the few that had a search for lower states. The lowest in this cell needn't be the real surface's form, nor one that it can reach.", "known_errors": "This kind's check against measurements passed for structures, and missed for energies and levels. In r²SCAN+rVV10, 25 bond lengths of adatoms on metals, Si and Ge were off by a mean 1.3% (0.03 Å), and the commonest site was right in all 30 layers, though for I on Ni(100) the lowest structure was a rebuilt one, and not the measured overlayer. It overbound H, O, Cl and I on metals by a mean 12% of the bond to the free atom (0.41 eV in 14 cases, against a mark of 8%), and by 28% in the four with a halogen. On those 14, rev-vdW-DF2 erred by 12% and RPBE by 5%. They take the lowest calculated coverage, which can be below the measured one. In r²SCAN+rVV10, eight changes of a work function, ionisation energy or electron affinity were off by a mean 38% (0.51 eV, against a mark of 25%), and 11 of 12 measured signs were right. The largest error was 87% (2.6 eV), for O on diamond, where the search found a rebuilt layer that the real surface needn't have. Against nine measured enthalpies of reactions among main-group gases, the bare electronic energies were off by a mean 2% (0.16 eV) in r²SCAN+rVV10, 8% in RPBE, 5% in rev-vdW-DF2 and 2% in HSE06. Against four of tungsten's fluorides, which also lack spin–orbit coupling, r²SCAN+rVV10 overbound by a mean 7% (0.9 eV). Removal energies haven't been checked against measurements, and aren't etch rates. They can jump by several eV between coverages, with how well the hole heals. Of about 1,600 whose remaining atoms another calculation also reached, a fifth were over 10% lower with the rest in its lowest known form. RPBE's removal energies can be far below the others'. In one test each on Si, TiN and HfO₂, relaxing the slabs in RPBE at its own volume raised them by 1, 5 and 19% (up to 0.65 eV), which closed under a fifth of that difference. A second search, twice as hard and from another seed, ended over 0.05 eV a cell above or below the first in 3 of 78 plain overlayers, and in 33 of 76 rebuilt layers. Those 33 differed by a median 3% of the mean reaction energy (0.04 eV), and four by over 10%. On the same structures and one k-point, VASP differed from our DFT code by a mean 0.7% in both 173 reaction energies (0.01 eV) and 100 removal energies (0.03 eV).", "lowest_structure_in_r²SCAN+rVV10": "The added atoms lie on the surface, and break none of its back bonds.", "reaction_energies_eV (negative is downhill)": [{"reaction": "1/2 N₂(g) → N(surface)", "mean_from_the_starting_surface": {"r²SCAN+rVV10": 0.77, "RPBE": 1.31, "rev-vdW-DF2": 0.92}, "methods_on_its_sign": "they agree"}, {"reaction": "N(g) → N(surface)", "mean_from_the_starting_surface": {"r²SCAN+rVV10": -4.03, "RPBE": -3.75, "rev-vdW-DF2": -4.24}, "methods_on_its_sign": "they agree"}, {"reaction": "NH₃(g) → N(surface) + 3/2 H₂(g)", "mean_from_the_starting_surface": {"r²SCAN+rVV10": 1.76, "RPBE": 2.12, "rev-vdW-DF2": 1.76}, "methods_on_its_sign": "they agree"}], "taking_off_an_atom": {"about": "The energy to take one atom of the surface into the gas, alone or with ligands from within 5 Å. PET-MAD-S ranked up to 12 unlike atoms that have enough within that reach, mostly with only their own and the nearest others, and DFT relaxed what the easiest of those left behind. That had no further search, so each value is an upper bound on its reaction's energy in this cell. A lone atom was taken from a modified site. Bonds and moves are net changes, since a like atom can drop into the hole. Only these products were tried.", "from_this_surface": [{"leaves_as": "Cu(g)", "its_unpaired_electrons_in_r²SCAN+rVV10": 1, "energy_eV": {"r²SCAN+rVV10": 4.61, "RPBE": 3.37, "rev-vdW-DF2": 4.0}, "methods_on_the_sign": "they agree", "bonds_cut": {"Cu–Cu": 7, "Cu–N": 1}, "atoms_tried": 1, "largest_move_of_the_rest_Å": 0.38}], "from_the_starting_surface": [{"leaves_as": "Cu(g)", "its_unpaired_electrons_in_r²SCAN+rVV10": 1, "energy_eV": {"r²SCAN+rVV10": 4.51, "RPBE": 3.31, "rev-vdW-DF2": 3.91}, "methods_on_the_sign": "they agree", "bonds_cut": {"Cu–Cu": 7}, "atoms_tried": 3, "largest_move_of_the_rest_Å": 0.06}]}, "the_modified_layer": {"about": "All in r²SCAN+rVV10, as means over each group. For the surface's own atoms, two numbers are the values before and after the modification. Bonds are judged by distance. A back bond joins two of the starting surface's atoms, other than H and terminal groups, and counts as broken once it's 25% longer or another atom has gone into it. ICOHP (more negative for a stronger covalent bond, and not a bond energy) and the bond order ICOBI come from our DFT code's own, still provisional projection, and compare only between bonds of the same elements. Bader's charges are left out where their basins are in doubt. Löwdin's depend on the projection, and show only trends.", "added_atoms": [{"atoms": "1 N, bonded to 5 Cu", "height_over_those_Å": 0.71, "Bader_charge_e": -1.16, "Löwdin_charge_e": -1.25, "N–Cu": {"length_Å": 1.986, "range_Å": [1.94, 2.0], "ICOHP_eV": -2.25, "ICOBI": 0.31}}], "lowest_and_highest_added_atom_over_the_starting_top_Å": [0.5, 0.5], "mean_distance_to_the_nearest_like_added_atom_Å": {"N": 7.12}, "the_surface's_atoms": [{"atoms": "5 Cu, bonded to 1 N of the added atoms", "rise_Å": 0.02, "Bader_charge_e": [-0.01, 0.23], "change_of_Löwdin_charge_e": 0.24, "back_bonds_an_atom": {"before": 7.8, "kept": 7.8}, "kept_back_bonds": {"to": "Cu", "length_Å": [2.484, 2.518], "ICOHP_eV": [-0.9, -0.77], "ICOBI": [0.134, 0.113]}}], "broken_back_bonds_in_the_cell": 0}, "levels_eV": {"work_function_before_and_after": {"r²SCAN+rVV10": [4.54, 4.72], "RPBE": [4.3, 4.46], "rev-vdW-DF2": [4.73, 4.89]}, "its_change": {"r²SCAN+rVV10": 0.17, "RPBE": 0.16, "rev-vdW-DF2": 0.17}}, "other_structures": {"others_that_r²SCAN+rVV10_relaxed_to_within_0.01_to_0.2_eV_a_cell": 0, "some_with_other_sites_or_bonds (which needn't be the next lowest)": [{"r²SCAN+rVV10_energy_above_this_one_eV_a_cell": 0.57, "added_atoms": "1 N bonded to 5 Cu, with at least one of those over 0.6 Å above it. Broken bonds of the surface's own: 2. New ones: 1."}]}, "structure": {"about": "Relaxed in r²SCAN+rVV10, in Cartesian Å, and without its 32 deepest atoms.", "cell": [[10.07, 0.0, 0.0], [0.0, 7.121, 0.0], [0.0, 0.0, 28.0]], "added": ["N 3.77 1.78 11.22"], "others": ["Cu 2.53 0.27 10.82", "Cu 5.02 0.27 10.82", "Cu 2.53 3.29 10.82", "Cu 5.02 3.29 10.82", "Cu 0.00 0.02 10.73", "Cu 7.54 0.02 10.73", "Cu 0.00 3.54 10.73", "Cu 7.54 3.54 10.73", "Cu 3.77 5.34 9.76", "Cu 6.22 5.34 9.75", "Cu 1.33 5.34 9.75", "Cu 8.81 5.34 9.63", "Cu 8.81 1.78 9.58", "Cu 1.18 1.78 9.47", "Cu 6.36 1.78 9.47", "Cu 3.77 1.78 9.28", "Cu 5.05 3.63 8.30", "Cu 2.50 3.63 8.30", "Cu 5.05 7.05 8.30", "Cu 2.50 7.05 8.30", "Cu 0.00 7.08 8.29", "Cu 7.55 7.08 8.29", "Cu 0.00 3.60 8.29", "Cu 7.55 3.60 8.29", "Cu 8.81 1.78 7.06", "Cu 3.78 5.34 7.05", "Cu 8.81 5.34 7.04", "Cu 6.30 5.34 7.03", "Cu 1.25 5.34 7.03", "Cu 1.27 1.78 7.03", "Cu 6.28 1.78 7.03", "Cu 3.78 1.78 6.96"]}, "run_times": ["r²SCAN+rVV10 relaxation of the starting surface in our DFT code, with other functionals' single points (64 atoms): 1,625 s on 16 vCPUs (AMD EPYC).", "r²SCAN+rVV10 relaxations of a gas in our DFT code, with other functionals' single points, 5 runs (1 to 4 atoms): 29 to 352 s each on 8 vCPUs (AMD EPYC, Intel Xeon).", "relaxations with the treatment undone, on the learned potential PET-MAD-S (1.6): 36 s on 32 vCPUs (AMD EPYC 9755).", "r²SCAN+rVV10 relaxations of the surfaces that products leave behind, in our DFT code, with other functionals' single points, 2 runs (63 to 64 atoms): 877 to 1,571 s each on 32 vCPUs (AMD EPYC, AMD EPYC 9755).", "basin hopping on the learned potentials PET-MAD-XS and PET-MAD-S (1.6), 2 runs (65 atoms): 565 to 622 s each on 16 vCPUs (Intel Xeon).", "r²SCAN+rVV10 relaxations of a coverage's candidates in our DFT code, with other functionals' single points (65 atoms): 1,728 s on 32 vCPUs (Intel Xeon).", "relaxations with a learned potential, and not DFT (65 atoms): 1 s on one shared H100."]}